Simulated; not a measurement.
{"formula": "La4Ti3O12", "space_group": "R-3", "property": "shifts of the vibrations at Γ with pressure", "method": {"name": "harmonic modes at Γ, from force constants by perturbation theory in r²SCAN, in cells with 2% less and more volume, with the shape and atoms relaxed", "program": "The DFT code, with our own scripts for the modes and their slopes", "known_error": "In our tests on 14 insulators without moments, half of 62 measured slopes, all under 10 cm⁻¹ per GPa, were met within 0.4, and nine in ten within 1.1."}, "notes": ["A Grüneisen parameter is −d ln ν/d ln V, and a slope is that times the frequency over the bulk modulus, both at zero pressure and 0 K.", "In our tests, two codes' Grüneisen parameters differed by up to 0.15 for lines above 170 cm⁻¹, and mostly by up to 0.4 for those from 90 to 150, and none under 90 was compared. For a line near 90 cm⁻¹ that pressure softens fast, they were −5.9 and −4.4.", "Polar modes are taken at their transverse frequencies.", "The remaining notes are on the crystal's structure and ground state.", "In a wide-gap oxide of Ti, V, Nb, Ta, Mo or W, the gap in r²SCAN is typically 0 to 15% below the measured edge of absorption, by our tests."], "values": {"highest_mode_slope_cm-1_per_GPa": 5.7, "highest_mode_gruneisen_parameter": 1.23, "least_gruneisen_parameter_of_modes_from_50_cm-1": 0.05, "modes": [{"frequency_cm-1": 86, "symmetry": "Eg", "allowed_in": "Raman", "gruneisen_parameter": 3.9, "slope_cm-1_per_GPa": 2.0, "kinetic_energy_and_motion": "O 55%, La 38%"}, {"frequency_cm-1": 94, "symmetry": "Eu", "allowed_in": "infrared", "gruneisen_parameter": 4.4, "slope_cm-1_per_GPa": 2.5, "kinetic_energy_and_motion": "La 59%, O 36%"}, {"frequency_cm-1": 108, "symmetry": "Au", "allowed_in": "infrared", "gruneisen_parameter": 7.6, "slope_cm-1_per_GPa": 5.1, "kinetic_energy_and_motion": "La 62%, O 33%"}, {"frequency_cm-1": 110, "symmetry": "Ag", "allowed_in": "Raman", "gruneisen_parameter": 3.7, "slope_cm-1_per_GPa": 2.5, "kinetic_energy_and_motion": "La 98%"}, {"frequency_cm-1": 125, "symmetry": "Ag", "allowed_in": "Raman", "gruneisen_parameter": 2.8, "slope_cm-1_per_GPa": 2.1, "kinetic_energy_and_motion": "La 96%"}, {"frequency_cm-1": 133, "symmetry": "Eg", "allowed_in": "Raman", "gruneisen_parameter": 1.5, "slope_cm-1_per_GPa": 1.2, "kinetic_energy_and_motion": "La 70%, O 28%"}, {"frequency_cm-1": 134, "symmetry": "Au", "allowed_in": "infrared", "gruneisen_parameter": 3.2, "slope_cm-1_per_GPa": 2.6, "kinetic_energy_and_motion": "La 67%, Ti 22%"}, {"frequency_cm-1": 145, "symmetry": "Eu", "allowed_in": "infrared", "gruneisen_parameter": 3.5, "slope_cm-1_per_GPa": 3.1, "kinetic_energy_and_motion": "O 51%, La 47%"}, {"frequency_cm-1": 163, "symmetry": "Eg", "allowed_in": "Raman", "gruneisen_parameter": 1.1, "slope_cm-1_per_GPa": 1.1, "kinetic_energy_and_motion": "La 79%, O 21%"}, {"frequency_cm-1": 204, "symmetry": "Eu", "allowed_in": "infrared", "gruneisen_parameter": 1.73, "slope_cm-1_per_GPa": 2.2, "kinetic_energy_and_motion": "O 66%, La 23%"}, {"frequency_cm-1": 232, "symmetry": "Eg", "allowed_in": "Raman", "gruneisen_parameter": 1.62, "slope_cm-1_per_GPa": 2.3, "kinetic_energy_and_motion": "O 60%, Ti 29%"}, {"frequency_cm-1": 236, "symmetry": "Ag", "allowed_in": "Raman", "gruneisen_parameter": 1.27, "slope_cm-1_per_GPa": 1.8, "kinetic_energy_and_motion": "O 60%, Ti 39%"}, {"frequency_cm-1": 252, "symmetry": "Eu", "allowed_in": "infrared", "gruneisen_parameter": 2.51, "slope_cm-1_per_GPa": 3.9, "kinetic_energy_and_motion": "Ti 53%, O 39%; stretches Ti–O"}, {"frequency_cm-1": 267, "symmetry": "Ag", "allowed_in": "Raman", "gruneisen_parameter": 0.71, "slope_cm-1_per_GPa": 1.2, "kinetic_energy_and_motion": "O 73%, Ti 26%"}, {"frequency_cm-1": 276, "symmetry": "Eg", "allowed_in": "Raman", "gruneisen_parameter": 1.49, "slope_cm-1_per_GPa": 2.5, "kinetic_energy_and_motion": "O 87%"}, {"frequency_cm-1": 298, "symmetry": "Au", "allowed_in": "infrared", "gruneisen_parameter": 1.02, "slope_cm-1_per_GPa": 1.9, "kinetic_energy_and_motion": "O 54%, Ti 43%"}, {"frequency_cm-1": 307, "symmetry": "Eu", "allowed_in": "infrared", "gruneisen_parameter": 1.52, "slope_cm-1_per_GPa": 2.9, "kinetic_energy_and_motion": "O 82%, Ti 17%"}, {"frequency_cm-1": 316, "symmetry": "Au", "allowed_in": "infrared", "gruneisen_parameter": 0.05, "slope_cm-1_per_GPa": 0.1, "kinetic_energy_and_motion": "O 97%"}, {"frequency_cm-1": 329, "symmetry": "Ag", "allowed_in": "Raman", "gruneisen_parameter": 0.09, "slope_cm-1_per_GPa": 0.2, "kinetic_energy_and_motion": "O 93%"}, {"frequency_cm-1": 332, "symmetry": "Au", "allowed_in": "infrared", "gruneisen_parameter": 1.15, "slope_cm-1_per_GPa": 2.3, "kinetic_energy_and_motion": "Ti 77%, O 22%"}, {"frequency_cm-1": 352, "symmetry": "Eg", "allowed_in": "Raman", "gruneisen_parameter": 1.31, "slope_cm-1_per_GPa": 2.8, "kinetic_energy_and_motion": "O 74%, Ti 25%"}, {"frequency_cm-1": 367, "symmetry": "Eu", "allowed_in": "infrared", "gruneisen_parameter": 1.07, "slope_cm-1_per_GPa": 2.4, "kinetic_energy_and_motion": "Ti 55%, O 43%"}, {"frequency_cm-1": 378, "symmetry": "Au", "allowed_in": "infrared", "gruneisen_parameter": 0.23, "slope_cm-1_per_GPa": 0.5, "kinetic_energy_and_motion": "O 92%"}, {"frequency_cm-1": 418, "symmetry": "Ag", "allowed_in": "Raman", "gruneisen_parameter": 0.8, "slope_cm-1_per_GPa": 2.0, "kinetic_energy_and_motion": "O 98%"}, {"frequency_cm-1": 427, "symmetry": "Eu", "allowed_in": "infrared", "gruneisen_parameter": 0.77, "slope_cm-1_per_GPa": 2.0, "kinetic_energy_and_motion": "O 91%"}, {"frequency_cm-1": 445, "symmetry": "Au", "allowed_in": "infrared", "gruneisen_parameter": 0.84, "slope_cm-1_per_GPa": 2.3, "kinetic_energy_and_motion": "O 84%"}, {"frequency_cm-1": 450, "symmetry": "Eg", "allowed_in": "Raman", "gruneisen_parameter": 0.69, "slope_cm-1_per_GPa": 1.9, "kinetic_energy_and_motion": "O 99%"}, {"frequency_cm-1": 482, "symmetry": "Ag", "allowed_in": "Raman", "gruneisen_parameter": 0.86, "slope_cm-1_per_GPa": 2.5, "kinetic_energy_and_motion": "O 87%"}, {"frequency_cm-1": 513, "symmetry": "Eg", "allowed_in": "Raman", "gruneisen_parameter": 1.76, "slope_cm-1_per_GPa": 5.5, "kinetic_energy_and_motion": "O 98%; stretches Ti–O"}, {"frequency_cm-1": 519, "symmetry": "Au", "allowed_in": "infrared", "gruneisen_parameter": 1.8, "slope_cm-1_per_GPa": 5.7, "kinetic_energy_and_motion": "O 92%; stretches Ti–O"}, {"frequency_cm-1": 526, "symmetry": "Eu", "allowed_in": "infrared", "gruneisen_parameter": 1.63, "slope_cm-1_per_GPa": 5.2, "kinetic_energy_and_motion": "O 95%; stretches Ti–O"}, {"frequency_cm-1": 535, "symmetry": "Eg", "allowed_in": "Raman", "gruneisen_parameter": 1.5, "slope_cm-1_per_GPa": 4.9, "kinetic_energy_and_motion": "O 78%, Ti 22%; stretches Ti–O"}, {"frequency_cm-1": 549, "symmetry": "Eu", "allowed_in": "infrared", "gruneisen_parameter": 1.4, "slope_cm-1_per_GPa": 4.7, "kinetic_energy_and_motion": "O 74%, Ti 25%; stretches Ti–O"}, {"frequency_cm-1": 695, "symmetry": "Ag", "allowed_in": "Raman", "gruneisen_parameter": 1.12, "slope_cm-1_per_GPa": 4.8, "kinetic_energy_and_motion": "O 87%; stretches Ti–O"}, {"frequency_cm-1": 741, "symmetry": "Au", "allowed_in": "infrared", "gruneisen_parameter": 1.18, "slope_cm-1_per_GPa": 5.4, "kinetic_energy_and_motion": "O 93%; stretches Ti–O"}, {"frequency_cm-1": 756, "symmetry": "Ag", "allowed_in": "Raman", "gruneisen_parameter": 1.23, "slope_cm-1_per_GPa": 5.7, "kinetic_energy_and_motion": "O 100%; stretches Ti–O"}], "bulk_modulus_GPa": 163, "percent_change_of_axes_for_1_percent_of_volume": {"a": 0.28, "c": 0.44}}, "structure": {"cell": {"a": 5.562, "c": 26.213}, "sites": [["La", "6c", 0, 0, 0.134], ["La", "6c", 0, 0, 0.2877], ["Ti", "3a", 0, 0, 0], ["Ti", "6c", 0, 0, 0.4245], ["O", "18f", -0.001, 0.4408, 0.2921], ["O", "18f", 0.0057, 0.5698, 0.8778]], "relaxed_in": "r²SCAN", "starting_structure": "a measured one from the Crystallography Open Database"}, "ground_state": {"method": "r²SCAN", "program": "dft", "energy_above_hull_meV_per_atom": 9, "magnetic_order": "none"}, "notes_on_the_results": {"notes": ["A separate calculation of its harmonic spectrum, by frozen waves, found no imaginary mode at its own wavevectors."]}, "run_times": {"this_property": ["r²SCAN relaxation in a fixed cell, 5 runs (19 atoms, 196 k-points): from 10 s (2 steps) to 20 s (6 steps) on 16 vCPUs (AMD EPYC), summing to 80 s.", "r²SCAN DFPT Γ-point phonons with their ground state, 3 runs (19 atoms, 49 k-points): 23 to 25 s each on 16 vCPUs (AMD EPYC), summing to 71 s.", "Together these used 40 vCPU-minutes."]}}